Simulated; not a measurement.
{"formula": "Na3FeO4", "space_group": "P2/c", "property": "magnetic ground state among collinear orders", "method": {"name": "r²SCAN+U (U = 2.5 eV on Fe)", "program": "dft", "known_error": "On oxides and halides with a U in our tests, it told rightly whether a magnet has a net moment or is an antiferromagnet in 158 of 184, missed measured ordered moments by 0.3 μB on average, and gave an order to 10 of 11 that really have none. Its competing phases and elements may have used any of our builds. Put on one zero, their energies agreed within 0.13 meV per atom in nine of ten, but about one magnetic run in fifty ended in another state."}, "notes": ["The moments are spins alone, and a site's is that within a sphere whose radius is about 0.4 of its atom's shortest bond.", "A label such as O1 counts that element's sites, in the structure's order.", "In our tests on oxides, the gap in r²SCAN with a U missed measured ones by 0.5 eV on average, and was about as often too wide as too narrow."], "caution": "Some of these results are doubtful; see the notes after them.", "values": {"magnetic_order": "antiferromagnetic", "kind_of_order_is_decided_in_this_method": true, "net_moment_μB_per_formula_unit": 0.0, "site_moments_μB": {"Fe": [2.69, -2.69], "O1": [0.07, -0.07]}, "list_of_orders": [{"order": "the ground state's order (spins opposed in all of the Fe–Fe pairs at 3.05 Å, all at 5.42 Å, none at 5.60 Å and all at 5.65 Å)", "energy_meV_per_magnetic_atom": -27}, {"order": "spins opposed in all of the Fe–Fe pairs at 3.05 Å, all at 5.42 Å, all at 5.60 Å and none at 5.65 Å", "energy_meV_per_magnetic_atom": -26}, {"order": "spins opposed in all of the Fe–Fe pairs at 3.05 Å, none at 5.42 Å, all at 5.60 Å and none at 5.65 Å", "energy_meV_per_magnetic_atom": -25}, {"order": "spins opposed in all of the Fe–Fe pairs at 3.05 Å, none at 5.42 Å, none at 5.60 Å and all at 5.65 Å", "energy_meV_per_magnetic_atom": -25}, {"order": "parallel spins", "energy_meV_per_magnetic_atom": 0}]}, "structure": {"cell": {"a": 5.653, "b": 6.368, "c": 5.187, "beta": 109.76}, "sites": [["Na", "2e", 0, 0.1168, 0.25], ["Na", "2e", 0, 0.6272, 0.25], ["Na", "2f", 0.5, 0.3817, 0.25], ["Fe", "2f", 0.5, 0.8735, 0.25], ["O", "4g", 0.284, 0.321, 0.5506], ["O", "4g", 0.3124, 0.097, 0.9915]], "relaxed_in": "r²SCAN+U (U = 2.5 eV on Fe)", "starting_structure": "a calculated one from the Materials Project"}, "ground_state": {"method": "r²SCAN+U", "program": "dft", "energy_above_hull_meV_per_atom": 21}, "notes_on_the_results": {"notes": ["By their coarse meshes of k-points, the list's energies can be several meV off.", "Another structure of this formula, one from the Materials Project in space group C2/m, lies 9 meV per atom below the crystal.", "Spins are opposed in all of the Fe–Fe pairs at 3.05 Å. The spins form alternating (1 0 −2) layers, 2.6 Å apart.", "This is the lowest state found from 18 collinear starts. The list's distances and energies, per Fe, are from rougher runs with fewer k-points, on the structure relaxed from parallel spins. With the two compared states relaxed and with the full k-points, this state lies 27 meV per Fe below parallel spins. The list leaves out further states, from −14.2 up."]}}